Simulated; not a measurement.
{"formula": "K8Pd3H8", "space_group": "C2/m", "property": "effective masses", "method": {"name": "r²SCAN without spin–orbit coupling or phonons, as the bare bands' conductivity masses, averaged over each edge's carriers at 300 K", "program": "The DFT code and BoltzTraP2 26.3.1", "known_error": "We have no test on bands as narrow as its holes', whose masses depend strongly on the functional, and whose real carriers often hop as small polarons, while in our tests the electrons' masses of 12 semiconductors were 8% off HSE06's."}, "notes": ["A carrier's mass is the harmonic mean over directions.", "The distance to the next band is the least at one k-point, among the states within 0.1 eV of the edge.", "Coordinates of k are in the reciprocal axes of the conventional cell."], "structure": {"cell": {"a": 20.379, "b": 5.431, "c": 7.99, "beta": 109.59}, "sites": [["K", "4i", 0.1109, 0, 0.4321], ["K", "4i", 0.1677, 0, 0.9479], ["K", "4i", 0.2895, 0, 0.7056], ["K", "4i", 0.4734, 0, 0.2254], ["Pd", "2a", 0, 0, 0], ["Pd", "4i", 0.3208, 0, 0.3116], ["H", "4i", 0.0202, 0, 0.8133], ["H", "4i", 0.2345, 0, 0.3215], ["H", "4i", 0.3221, 0, 0.0942], ["H", "4i", 0.3878, 0, 0.5138]], "relaxed_in": "r²SCAN", "starting_structure": "a calculated one from the Alexandria database"}, "values": {"electron_mass_mₑ": 0.56, "electron_masses_by_direction_mₑ": {"along b": 0.47, "at 26° from [101]": 0.56, "at 23° from [10−1]": 0.72}, "electron_density_of_states_mass_mₑ": 0.88, "effective_density_of_conduction_states_at_300_K_per_cm3": 2.1e+19, "conduction_bottom_at": "zone-boundary point k = (0.5, 0.5, 0)", "distance_to_the_next_conduction_band_eV": 0.16, "hole_mass_mₑ": 4.4, "hole_masses_by_direction_mₑ": {"at 13° from the normal to the bc plane": 2.4, "at 13° from c": 6.2, "along b": 10}, "hole_density_of_states_mass_mₑ": 9.0, "effective_density_of_valence_states_at_300_K_per_cm3": 6.8e+20, "valence_top_at": "near k = (0.57, 0.35, 0.16)", "distance_to_the_next_valence_band_eV": 0.0}, "ground_state": {"method": "r²SCAN", "program": "dft", "energy_above_hull_meV_per_atom": 36, "magnetic_order": "none"}, "notes_on_the_results": {"notes": ["The valence band comes within 0.02 eV of its top at the zone-boundary point k = (0.5, 0.5, 0) too.", "The remaining notes are on the crystal's structure and ground state.", "At its size, the gap in r²SCAN is typically 20 to 40% too narrow, by our tests, and can be under half the real one."]}, "run_times": {"this_property": ["r²SCAN single point with band energies, 6 runs (19 atoms, 24 k-points): from 7 s (bands at 43 k-points) to 28 s (bands at 320 k-points) on 16 vCPUs (Intel Xeon), summing to 1.7 min.", "r²SCAN single point with band energies (19 atoms, 24 k-points, bands at 1 k-point): 8 s on 4 vCPUs (Intel Xeon).", "BoltzTraP2, band interpolation and Boltzmann transport (19 atoms, 6 bands, 583 irreducible k-points): 19 s on 4 vCPUs (AMD EPYC).", "Together these used 29 vCPU-minutes."]}}